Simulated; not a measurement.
{"formula": "Rb3I2Br", "space_group": "P-3m1", "property": "electric field gradients and quadrupole couplings", "method": {"name": "r²SCAN+rVV10", "program": "dft", "known_error": "In our tests on 74 crystals, 83 quadrupole couplings of various elements lay typically 10% from the measured ones, and within 25% four times in five, though small ones can be far off."}, "notes": ["The gradients are for atoms at rest. Vzz is the tensor's principal value of largest size. A coupling is the size of eQVzz/h, for the isotope's tabulated quadrupole moment Q (Stone, IAEA, INDC(NDS)-0833, 2021). A site's number counts its element's sites in the structure's order.", "Spin–orbit coupling is left out, which can move the gradients at and beside I. In our tests it moved some heavy elements' by next to nothing, and Bi's in Bi₂Se₃ by over half.", "The remaining notes are on the crystal's structure and ground state.", "The gap of a halide in r²SCAN+rVV10 is typically 25 to 35% too narrow, by our tests.", "With spin–orbit coupling a gap in r²SCAN+rVV10 is usually too narrow, so it needn't be nearer the real one than the gap without."], "structure": {"cell": {"a": 5.052, "c": 12.388}, "sites": [["Rb", "1a", 0, 0, 0], ["Rb", "2d", "1/3", "2/3", 0.3493], ["I", "2d", "1/3", "2/3", 0.8251], ["Br", "1b", 0, 0, 0.5]], "relaxed_in": "r²SCAN+rVV10", "starting_structure": "a calculated one from the Open Quantum Materials Database"}, "values": {"sites": {"Rb1": {"Vzz_1e21_V_per_m2": -0.64, "asymmetry": 0.0, "isotope": "87Rb", "quadrupole_coupling_size_MHz": 2.08, "highest_NQR_line_MHz": 1.04}, "Rb2": {"Vzz_1e21_V_per_m2": 0.46, "asymmetry": 0.0, "isotope": "87Rb", "quadrupole_coupling_size_MHz": 1.48, "highest_NQR_line_MHz": 0.742}, "I": {"Vzz_1e21_V_per_m2": 1.66, "asymmetry": 0.0, "isotope": "127I", "quadrupole_coupling_size_MHz": 27.7, "highest_NQR_line_MHz": 8.3}, "Br": {"Vzz_1e21_V_per_m2": -1.73, "asymmetry": 0.0, "Vzz_axis": "along c", "isotope": "79Br", "quadrupole_coupling_size_MHz": 12.9, "highest_NQR_line_MHz": 6.46}}}, "ground_state": {"method": "r²SCAN+rVV10", "program": "dft", "energy_above_hull_meV_per_atom": 5, "magnetic_order": "none"}, "notes_on_the_results": {"notes": ["By Löwdin's projections, Br's p orbital along the axis of Vzz holds 1.94 electrons, and the two across it 1.93 each on average. These counts move charge from anions to cations, so they compare only between sites with like neighbours, and to about 0.03 electron. In our tests an imbalance of under 0.2 electron followed the gradient poorly."]}, "run_times": {"this_property": ["r²SCAN+rVV10 single point with electric field gradients (6 atoms, 144 k-points): 22 s on 4 vCPUs (Intel Xeon).", "r²SCAN+rVV10 single point (6 atoms, 144 k-points): 25 s on 4 vCPUs (Intel Xeon).", "Together these used 3.1 vCPU-minutes."]}}